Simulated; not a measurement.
{"material": "amorphous SiO₂/largely crystalline HfO₂ with an oxide layer of 50% Ga and 50% Y", "family": "dipole layers between amorphous silica and largely crystalline hafnia", "design": {"dopant": "Ga", "codopant": "Y", "share": 50}, "added_cations_1e14_per_cm2": {"Ga": 3.63, "Y": 3.63}, "method": "Learned potentials made this structure. NEP89 quenched the two films, and PET-MAD relaxed them, and then, with every mass set to 25 u, melted the middle of the stack at 5000 K, held it at 3200 K for 4.5 ps, cooled it to 1400 K in 9 ps and then to 100 K, and relaxed it. r²SCAN at 500 eV (PAW, Γ point, dipole correction) then relaxed it for up to 12 steps, towards 0.12 eV/Å. Atoms tagged 0 stayed where the potentials put them, and those tagged 2 moved as one body. The undoped stacks' and crystalline oxides' values were calculated beforehand in the DFT code, with the same PAW files. A threshold shift is the vacuum step of a blank, which is the same stack with a layer of HfO₂, less this stack's.", "check_against_measurements": "This method missed its check: for six elements, differences between mean shifts were 0.32 V off, where 0.25 was allowed and predicting no change gives 0.44. That supports a large change's direction, and not its size. The other quantities are unchecked. No measured shift was compared for Ga. Measured with Y alone, in other stacks: −0.14 V for 0.1 nm of its oxide, and −0.22 V for 0.7 nm (Zheng et al., IEEE Transactions on Electron Devices, 2022).", "limits": "There is no silicon channel, gate metal or fixed charge, and the layer was put at the interface by hand. The potentials have no explicit long-range electrostatics. PET-MAD's energies favour large dipoles more than r²SCAN's do, so it probably exaggerates differences between layers. The slab's free faces can set its gap. The melt's height is fixed by an assumed volume for each oxide, which the added thickness mostly repeats.", "note": "This is one small glass. Its step scatters from glass to glass by 0.6 to 1.2 V, depending on the layer, so only the mean of many is a prediction. A state's shares are as the DFT code divides it among the atoms, and another division would give other shares.", "zero_of_the_shifts": "The blank only adds HfO₂ to HfO₂, which should shift nothing, yet its vacuum step lies 0.26 ± 0.05 V from that of the stack with no layer, for an unknown cause. So the zero of these shifts is unsure by about that much, and those from the blank were mostly more negative than the measured ones. This layer's mean shift is negative from the blank and positive from the stack with no layer, so the calculation doesn't show which way it moves a threshold.", "threshold_shift_of_all_cells_V": {"mean": -0.249, "standard_error": 0.071, "cells": 126, "mean_from_the_stack_with_no_layer": 0.009}, "r2SCAN": {"vacuum_step_hafnia_less_silica_eV": -2.265, "slab_gap_eV": 3.68, "highest_filled_state_shares": {"O": 0.95, "Si": 0.04, "Hf": 0.0, "Y": 0.01, "Ga": 0.0}, "lowest_empty_state_shares": {"O": 0.46, "Si": 0.01, "Hf": 0.48, "Y": 0.01, "Ga": 0.05}, "threshold_shift_V": 1.174, "largest_force_left_eV_per_angstrom": 0.585, "dopants": {"Ga": {"effective_coordination_number": 4.17, "oxygen_bond_angstrom": 1.891, "share_of_its_oxygens_on_Si": 0.27, "share_of_its_oxygens_on_Hf": 0.67}, "Y": {"effective_coordination_number": 5.35, "oxygen_bond_angstrom": 2.29, "share_of_its_oxygens_on_Si": 0.55, "share_of_its_oxygens_on_Hf": 0.45}}, "Si_O_Si_bridges": 41, "oxygens_on_one_Si": 14, "O_O_bonds": 0}, "structure_from_the_learned_potentials": {"cell_angstrom": [10.5, 10.5, 29.0], "elements": "O O O Si O O Si Si O O O O O O Si O O Si Si O O O Si O O Si Si Si Si O O O Si Si O O O O O O O O O Si O Si O O O O O O Si Si Si O Si O Si O Si O O Si O Si Si O O O O O O O Hf Hf O O O Hf O O O Hf O Hf Hf O O O O Hf O Hf O O Hf O Hf O Hf O O Hf O Hf O O O O O O Hf O O O O Hf Hf Hf O O O O O Hf O Hf O O O Hf Hf Hf O O Hf O Hf O O O O O O O Y O Y Y O O Ga O O Ga Ga Ga O Y O O O O", "tags": "01010100010011000111100111110000001010000111001100110011100000001111001121211112211112222111111121111222212212222111221122211112121121122122112111111111111111111111", "positions_angstrom": [[1.491, 1.993, 8.835], [1.976, 0.088, 10.826], [9.067, 2.102, 5.33], [2.554, 1.631, 17.302], [9.126, 8.83, 7.487], [2.348, 4.528, 10.462], [10.117, 4.784, 8.211], [3.852, 3.66, 6.498], [1.049, 8.034, 7.554], [4.584, 8.838, 10.399], [8.272, 7.332, 5.487], [5.706, 0.946, 8.056], [7.009, 2.244, 9.691], [0.355, 10.148, 8.819], [5.2, 6.271, 7.113], [8.322, 10.027, 5.292], [3.523, 3.583, 8.058], [0.923, 0.75, 9.833], [0.264, 4.17, 13.772], [10.388, 4.36, 12.256], [8.841, 6.331, 11.524], [2.605, 4.09, 5.586], [10.39, 8.672, 8.49], [3.304, 6.04, 12.371], [0.864, 6.792, 11.724], [6.629, 3.003, 11.073], [8.917, 10.454, 11.174], [9.21, 4.762, 11.233], [1.323, 4.971, 5.961], [8.034, 4.657, 5.683], [4.728, 7.453, 6.107], [4.507, 6.543, 8.56], [7.152, 0.854, 8.808], [3.943, 8.838, 6.403], [2.586, 7.233, 9.96], [4.949, 4.838, 6.409], [9.938, 4.659, 9.789], [9.481, 3.463, 7.507], [6.614, 1.457, 5.611], [8.233, 0.871, 7.588], [0.058, 4.29, 5.221], [7.776, 10.324, 9.962], [0.073, 5.422, 14.817], [3.901, 7.926, 9.27], [1.112, 4.947, 7.589], [1.286, 8.006, 5.941], [1.882, 3.972, 13.924], [6.195, 10.23, 13.869], [4.82, 10.1, 5.976], [6.773, 6.34, 7.374], [8.031, 3.73, 11.506], [10.087, 7.603, 9.613], [9.26, 3.594, 5.89], [5.319, 1.043, 6.466], [2.709, 3.076, 9.371], [3.254, 8.832, 13.695], [7.022, 1.053, 13.351], [9.29, 6.03, 7.572], [9.034, 8.709, 5.862], [0.013, 8.662, 5.213], [8.076, 6.075, 6.49], [2.578, 8.879, 5.553], [1.52, 6.485, 5.464], [8.101, 0.973, 5.966], [6.13, 1.78, 12.153], [2.259, 6.154, 11.085], [9.966, 7.476, 11.198], [9.506, 8.973, 11.637], [3.565, 8.89, 7.982], [4.25, 2.17, 6.07], [2.233, 3.002, 16.358], [10.06, 1.043, 10.735], [6.935, 5.392, 23.08], [6.999, 3.685, 19.827], [4.223, 5.629, 23.18], [6.692, 8.966, 15.363], [4.046, 1.699, 17.879], [1.466, 1.6, 18.465], [0.05, 5.078, 21.239], [4.34, 1.727, 23.22], [8.247, 0.278, 23.222], [7.012, 2.102, 17.732], [4.336, 3.394, 20.203], [4.58, 8.802, 19.394], [5.399, 4.396, 17.924], [7.005, 7.32, 22.394], [1.441, 3.585, 21.611], [5.302, 7.342, 23.613], [0.021, 3.51, 23.2], [5.933, 0.198, 19.556], [2.286, 7.525, 15.975], [9.77, 9.79, 16.287], [8.788, 10.238, 18.4], [10.495, 5.059, 19.16], [8.425, 1.263, 20.816], [8.794, 4.011, 16.319], [9.598, 9.1, 23.016], [1.946, 4.455, 19.745], [3.938, 5.231, 19.465], [5.212, 7.015, 18.546], [1.956, 7.502, 18.075], [8.064, 8.078, 23.787], [8.35, 6.202, 21.249], [9.213, 5.129, 22.774], [5.73, 1.976, 21.787], [5.426, 2.198, 19.123], [2.754, 2.136, 22.138], [4.933, 5.416, 21.366], [9.506, 3.362, 18.897], [2.369, 5.042, 22.617], [3.018, 0.018, 23.38], [8.522, 9.033, 21.305], [6.425, 3.898, 21.632], [5.367, 7.457, 15.037], [3.455, 9.665, 21.008], [3.107, 9.087, 18.2], [10.296, 6.789, 23.26], [4.213, 8.956, 22.85], [2.061, 4.976, 15.891], [7.53, 4.166, 17.93], [4.67, 3.677, 23.695], [5.531, 0.037, 23.34], [8.058, 3.316, 22.678], [0.592, 9.929, 14.794], [7.91, 0.0, 15.946], [10.054, 1.337, 19.081], [5.98, 9.324, 17.215], [9.424, 1.821, 22.557], [3.842, 5.484, 15.073], [0.245, 0.372, 23.167], [3.149, 7.094, 20.02], [5.143, 6.129, 16.698], [6.867, 0.136, 21.714], [9.167, 6.088, 16.291], [9.982, 1.315, 16.7], [2.916, 7.37, 23.076], [1.727, 0.24, 21.646], [8.342, 0.511, 12.574], [1.333, 6.847, 21.868], [5.838, 8.791, 21.447], [0.396, 1.955, 21.024], [0.66, 7.021, 19.748], [0.875, 8.816, 21.983], [8.563, 7.985, 15.651], [0.185, 8.467, 17.511], [8.791, 5.922, 18.32], [9.634, 8.553, 19.565], [10.185, 2.747, 14.288], [3.87, 0.053, 11.639], [3.696, 3.599, 12.246], [3.138, 5.712, 17.582], [2.541, 0.442, 16.14], [3.8, 7.072, 13.921], [3.246, 1.6, 13.16], [0.618, 5.685, 17.283], [2.266, 9.201, 15.217], [7.094, 0.21, 17.769], [8.852, 2.313, 15.563], [5.494, 4.092, 11.228], [1.622, 1.593, 14.467], [3.565, 2.271, 10.468], [0.468, 10.219, 19.978], [7.404, 2.142, 14.466], [7.085, 5.761, 16.482]]}, "structure_after_r2SCAN": {"cell_angstrom": [10.5, 10.5, 29.0], "elements": "O O O Si O O Si Si O O O O O O Si O O Si Si O O O Si O O Si Si Si Si O O O Si Si O O O O O O O O O Si O Si O O O O O O Si Si Si O Si O Si O Si O O Si O Si Si O O O O O O O Hf Hf O O O Hf O O O Hf O Hf Hf O O O O Hf O Hf O O Hf O Hf O Hf O O Hf O Hf O O O O O O Hf O O O O Hf Hf Hf O O O O O Hf O Hf O O O Hf Hf Hf O O Hf O Hf O O O O O O O Y O Y Y O O Ga O O Ga Ga Ga O Y O O O O", "tags": "01010100010011000111100111110000001010000111001100110011100000001111001121211112211112222111111121111222212212222111221122211112121121122122112111111111111111111111", "positions_angstrom": [[1.491, 1.993, 8.835], [1.776, 0.445, 11.219], [9.067, 2.102, 5.33], [2.389, 1.29, 16.75], [9.126, 8.83, 7.487], [2.247, 4.465, 10.33], [10.117, 4.784, 8.211], [3.852, 3.66, 6.498], [1.049, 8.034, 7.554], [4.489, 8.788, 10.396], [8.272, 7.332, 5.487], [5.706, 0.946, 8.056], [7.1, 2.283, 9.604], [0.541, 10.025, 9.023], [5.2, 6.271, 7.113], [8.322, 10.027, 5.292], [3.523, 3.583, 8.058], [0.88, 0.822, 9.915], [0.172, 3.8, 13.44], [10.289, 4.165, 11.98], [8.777, 6.353, 11.561], [2.605, 4.09, 5.586], [10.39, 8.672, 8.49], [3.195, 5.915, 12.207], [0.799, 6.71, 11.629], [6.552, 3.076, 10.897], [8.84, 10.422, 11.085], [9.076, 4.795, 11.164], [1.323, 4.971, 5.961], [8.034, 4.657, 5.683], [4.728, 7.453, 6.107], [4.507, 6.543, 8.56], [7.152, 0.854, 8.808], [3.943, 8.838, 6.403], [2.499, 7.178, 9.858], [4.949, 4.838, 6.409], [9.799, 4.733, 9.742], [9.481, 3.463, 7.507], [6.614, 1.457, 5.611], [8.233, 0.871, 7.588], [0.058, 4.29, 5.221], [7.664, 10.261, 9.926], [0.043, 5.088, 14.425], [3.843, 7.885, 9.243], [1.112, 4.947, 7.589], [1.286, 8.006, 5.941], [1.78, 3.564, 13.469], [5.93, 10.152, 13.359], [4.82, 10.1, 5.976], [6.773, 6.34, 7.374], [7.859, 3.834, 11.488], [9.995, 7.584, 9.573], [9.26, 3.594, 5.89], [5.319, 1.043, 6.466], [2.711, 3.073, 9.366], [3.231, 8.814, 13.368], [6.851, 1.004, 13.123], [9.29, 6.03, 7.572], [9.034, 8.709, 5.862], [0.013, 8.662, 5.213], [8.076, 6.075, 6.49], [2.578, 8.879, 5.553], [1.52, 6.485, 5.464], [8.101, 0.973, 5.966], [6.037, 1.839, 11.942], [2.161, 6.051, 10.937], [9.918, 7.459, 11.156], [9.491, 8.982, 11.577], [3.565, 8.89, 7.982], [4.25, 2.17, 6.07], [2.106, 2.721, 15.985], [9.892, 1.069, 10.586], [6.848, 4.93, 22.467], [6.917, 3.265, 19.236], [4.136, 5.167, 22.567], [6.481, 8.714, 14.732], [3.926, 1.24, 17.26], [1.381, 1.176, 17.986], [-0.033, 4.616, 20.631], [4.253, 1.264, 22.606], [8.16, -0.185, 22.609], [6.986, 1.699, 17.172], [4.243, 2.937, 19.587], [4.484, 8.414, 18.715], [5.337, 3.964, 17.36], [6.918, 6.857, 21.781], [1.354, 3.123, 20.998], [5.215, 6.88, 23.0], [-0.066, 3.047, 22.586], [5.838, -0.226, 18.936], [2.277, 7.095, 15.235], [9.563, 9.313, 15.712], [8.617, 9.65, 17.788], [10.455, 4.554, 18.56], [8.344, 0.791, 20.202], [8.887, 3.697, 15.902], [9.511, 8.637, 22.402], [1.91, 4.055, 19.173], [3.894, 4.79, 18.875], [5.224, 6.649, 17.971], [1.863, 6.998, 17.541], [7.977, 7.615, 23.174], [8.263, 5.74, 20.636], [9.126, 4.667, 22.161], [5.644, 1.514, 21.174], [5.319, 1.79, 18.459], [2.667, 1.674, 21.525], [4.847, 4.954, 20.752], [9.419, 2.9, 18.395], [2.282, 4.58, 22.004], [2.931, -0.444, 22.766], [8.436, 8.571, 20.692], [6.338, 3.436, 21.019], [5.238, 7.11, 14.56], [3.37, 9.231, 20.374], [2.993, 8.613, 17.486], [10.21, 6.327, 22.647], [4.126, 8.494, 22.236], [2.073, 4.568, 15.368], [7.512, 3.788, 17.388], [4.584, 3.214, 23.081], [5.444, -0.425, 22.727], [7.971, 2.854, 22.065], [0.411, 9.46, 14.28], [7.767, -0.349, 15.312], [9.932, 0.816, 18.504], [5.794, 9.019, 16.578], [9.338, 1.359, 21.943], [3.92, 4.891, 14.594], [0.159, -0.091, 22.554], [3.072, 6.687, 19.37], [5.151, 5.686, 16.13], [6.78, -0.326, 21.101], [9.173, 5.868, 15.835], [9.806, 0.838, 16.292], [2.83, 6.907, 22.462], [1.64, -0.222, 21.033], [8.236, 0.481, 12.46], [1.246, 6.384, 21.255], [5.751, 8.328, 20.833], [0.322, 1.463, 20.435], [0.59, 6.579, 19.177], [0.788, 8.353, 21.37], [8.326, 7.648, 15.05], [-0.096, 7.736, 16.769], [8.772, 5.564, 17.851], [9.408, 7.926, 18.933], [10.115, 2.343, 13.87], [4.001, 0.069, 11.586], [3.827, 3.545, 12.282], [3.138, 5.393, 17.02], [2.259, 0.17, 15.553], [3.576, 6.974, 13.669], [3.528, 1.525, 13.154], [0.665, 5.266, 16.797], [2.12, 8.932, 14.837], [6.991, -0.187, 17.18], [8.819, 1.981, 15.195], [5.395, 4.139, 10.943], [1.507, 1.076, 13.567], [3.562, 2.228, 10.44], [0.316, 9.672, 19.314], [7.213, 2.022, 14.3], [7.098, 5.38, 15.974]]}, "run_times": ["melt and quench of 2 cells with the learned potential PET-MAD, 64 runs (164 atoms): 1,965 to 5,488 s each on 4 vCPUs (AMD EPYC, Intel Xeon).", "r²SCAN relaxation, 127 runs (164 atoms): 103 to 983 s each on 16 vCPUs (AMD EPYC, Intel Xeon).", "HSE06 single point, 4 runs (164 atoms): 441 to 606 s each on 16 vCPUs (AMD EPYC)."]}